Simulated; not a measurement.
{"formula": "YMnFeP2", "space_group": "I-4m2", "property": "plasma frequency and Fermi velocity", "method": {"name": "r²SCAN", "program": "The DFT code and BoltzTraP2 26.3.1", "known_error": "In our tests on 28 metals, its plasma frequencies missed the measured ones by 13% in the median and were mostly too high, most of all in the magnets Fe and FeSn, at 1.7 and 2.6 times the measured."}, "notes": ["BoltzTraP2 interpolated the bands from 620 irreducible k-points. The sums over the Fermi surface are at 300 K, without spin–orbit coupling, averaged over magnetic domains. The plasma frequency is Drude's, unscreened. All electrons are taken to have one mean free path λ, which isn't calculated. Correlations that make electrons heavier are left out.", "These are the figures of the magnetic order that is given, and can change much with that order.", "The remaining notes are on the crystal's structure and ground state.", "r²SCAN puts the magnetic metals Cr, Fe and Co too low in energy beside many of their compounds, so one that has been made can seem unstable, most of all where that element is among its competing phases.", "r²SCAN can give a metal moments that are too large, or that the real one lacks, and can choose the wrong order."], "caution": "The crystal's structure or ground state is in some doubt; see the notes after the results.", "values": {"plasma_frequency_eV": 2.08, "rms_fermi_velocity_1e5_m_per_s": 2.81, "resistivity_times_mean_free_path_1e-16_ohm_m2": 34.1, "lowest_plasma_frequency_eV": 1.8, "highest_plasma_frequency_eV": 2.55, "resistivity_times_mean_free_path_along_best_axis_1e-16_ohm_m2": 25.3, "resistivity_times_mean_free_path_along_worst_axis_1e-16_ohm_m2": 41.2}, "structure": {"cell": {"a": 3.857, "c": 9.993}, "sites": [["Y", "2a", 0, 0, 0], ["Mn", "2c", 0, 0.5, 0.25], ["Fe", "2d", 0, 0.5, 0.75], ["P", "4e", 0, 0, 0.3739]], "relaxed_in": "r²SCAN", "starting_structure": "a calculated one from the Alexandria database"}, "ground_state": {"method": "r²SCAN", "program": "dft", "energy_above_hull_meV_per_atom": 176, "magnetic_order": "antiferromagnetic"}, "notes_on_the_results": {"notes": ["The plasma frequency is 1.80 eV in the ab plane and 2.55 along c, with a root mean square of 2.08. On their own k-mesh, these sums have 0.31 states per eV and atom at the Fermi level.", "The resistivity times λ is 41.2 × 10⁻¹⁶ Ω m² in the ab plane and 25.3 along c, with a harmonic mean of 34.1.", "The remaining notes are on the crystal's structure and ground state.", "In its magnetic order, a distortion strains the crystal by up to 1.2%, which is averaged out in the structure that is given."]}, "run_times": {"this_property": ["r²SCAN single point with band energies, 5 runs (10 atoms, 600 k-points, spin-polarised): from 25 s (bands at 100 k-points) to 59 s (bands at 320 k-points) on 16 vCPUs (AMD EPYC), summing to 3.6 min.", "BoltzTraP2, band interpolation and Boltzmann transport, 3 runs (10 atoms, 10 bands): from 4 s (100 irreducible k-points) to 6 s (620 irreducible k-points) on 4 vCPUs (AMD EPYC), summing to 14 s.", "Together these used 59 vCPU-minutes."]}}